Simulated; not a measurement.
{"formula": "Ra2MnB6O12", "space_group": "R-3", "property": "electric field gradients and quadrupole couplings", "method": {"name": "r²SCAN+U (U = 1.7 eV on Mn)", "program": "dft", "known_error": "In our tests on 74 crystals, none a known magnet or with a U, 83 quadrupole couplings lay typically 10% from the measured ones, but small ones can be far off, and in four salts with nearly degenerate d orbitals Fe's Mössbauer splittings were mostly 1.6 to 3 times too large."}, "notes": ["The gradients are for atoms at rest. Vzz is the tensor's principal value of largest size. A coupling is the size of eQVzz/h, for the isotope's tabulated quadrupole moment Q (Stone, IAEA, INDC(NDS)-0833, 2021). A site's number counts its element's sites in the structure's order.", "We haven't compared a gradient at Ra with measurement, so the known error doesn't cover it.", "The gradients are those of the magnetic state, whose order, uneven filling of the orbitals or slight distortion can give a site a gradient or an asymmetry that the structure's symmetry forbids. Where it makes a site's atoms differ, the largest is given. An NQR line leaves out the hyperfine field of that order, which would split it.", "The values leave out spin–orbit coupling.", "The remaining notes are on the crystal's structure and ground state.", "Nearly all the compounds of Ra from which the hull is built are copies of like elements' compounds, so a missing competing phase is likelier than usual.", "In our tests on oxides of divalent Mn or Ni, the gap in r²SCAN with a U was mostly too narrow, by up to 1.8 eV.", "r²SCAN+U can choose the wrong magnetic order, or give one to a crystal that really has none."], "caution": "The crystal's structure or ground state is in some doubt; see the notes after the results.", "structure": {"cell": {"a": 7.223, "c": 17.085}, "sites": [["Ra", "6c", 0, 0, 0.213], ["Mn", "3a", 0, 0, 0], ["B", "18f", 0.0555, 0.2202, 0.588], ["O", "18f", 0.0121, 0.7664, 0.0813], ["O", "18f", 0.0525, 0.2111, 0.4109]], "relaxed_in": "r²SCAN+U (U = 1.7 eV on Mn)", "starting_structure": "a guess, made by putting other elements into another crystal's structure, with its cell estimated from like compounds, by learned potentials and a fit to DFT's volumes"}, "values": {"sites": {"Ra": {"Vzz_1e21_V_per_m2": 19.1, "asymmetry": 0.0}, "Mn": {"Vzz_1e21_V_per_m2": -1.83, "asymmetry": 0.0, "isotope": "55Mn", "quadrupole_coupling_size_MHz": 14.6, "highest_NQR_line_MHz": 4.38}, "B": {"Vzz_1e21_V_per_m2": 2.54, "asymmetry": 0.67, "Vzz_axis": "along c", "isotope": "11B", "quadrupole_coupling_size_MHz": 2.5, "highest_NQR_line_MHz": 1.34}, "O1": {"Vzz_1e21_V_per_m2": -6.55, "asymmetry": 0.33, "isotope": "17O", "quadrupole_coupling_size_MHz": 4.05, "highest_NQR_line_MHz": 1.19}, "O2": {"Vzz_1e21_V_per_m2": 7.82, "asymmetry": 0.49, "isotope": "17O", "quadrupole_coupling_size_MHz": 4.84, "highest_NQR_line_MHz": 1.39}}}, "ground_state": {"method": "r²SCAN+U", "program": "dft", "energy_above_hull_meV_per_atom": 0, "magnetic_order": "ferromagnetic", "kind_of_order_is_decided_in_this_method": false}, "notes_on_the_results": {"notes": ["By Löwdin's projections, B's p orbital along the axis of Vzz holds 0.54 electrons, and the two across it 0.63 each on average. These counts move charge from anions to cations, so they compare only between sites with like neighbours, and to about 0.03 electron. In our tests an imbalance of under 0.2 electron followed the gradient poorly.", "The remaining notes are on the crystal's structure and ground state.", "The magnetic order is undecided, since the lowest states are too close to rank with confidence. The spins lie 7.1 Å or more apart and hardly couple, so they would be paramagnetic at all but the lowest temperatures.", "The gap depends on the order: in r²SCAN+U and on the same k-points, another state, with opposed spins and no net moment, has a gap that is 0.11 eV wider."]}, "run_times": {"this_property": ["r²SCAN+U single point with electric field gradients (21 atoms, 6×6×6 k-mesh, spin-polarised): 34 s on 16 vCPUs (Intel Xeon).", "r²SCAN+U single point (21 atoms, 6×6×6 k-mesh, spin-polarised): 34 s on 16 vCPUs (Intel Xeon).", "Together these used 18 vCPU-minutes."]}}